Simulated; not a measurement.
{"formula": "C2H2O4", "space_group": "P2_1/c", "property": "electric field gradients and quadrupole couplings", "method": {"name": "r²SCAN+rVV10", "program": "dft", "known_error": "In our tests on 74 crystals, 83 quadrupole couplings of various elements lay typically 10% from the measured ones, and within 25% four times in five, though small ones can be far off."}, "notes": ["The gradients are for atoms at rest. Vzz is the tensor's principal value of largest size. A coupling is the size of eQVzz/h, for the isotope's tabulated quadrupole moment Q (Stone, IAEA, INDC(NDS)-0833, 2021). A site's number counts its element's sites in the structure's order.", "Our tests had no ²H. Where water or a CH₃, NH₃ or NH₄ group turns, a measured coupling is an average, and can be far smaller.", "The remaining notes are on the crystal's structure and ground state.", "In a crystal of molecules, the gap in r²SCAN+rVV10 was typically 35 to 45% narrower than by G₀W₀ in our tests."], "structure": {"cell": {"a": 5.262, "b": 5.755, "c": 5.3, "beta": 117.01}, "sites": [["C", "4e", 0.1446, 0.0025, -0.0015], ["H", "4e", 0.4731, 0.1034, 0.8019], ["O", "4e", 0.177, 0.1081, 0.815], ["O", "4e", 0.3397, 0.6109, 0.7087]], "relaxed_in": "r²SCAN+rVV10", "starting_structure": "a measured one from the Crystallography Open Database"}, "values": {"sites": {"C": {"Vzz_1e21_V_per_m2": 3.61, "asymmetry": 0.62}, "H": {"Vzz_1e21_V_per_m2": 2.29, "asymmetry": 0.17, "isotope": "2H", "quadrupole_coupling_size_MHz": 0.159, "highest_NQR_line_MHz": 0.126}, "O1": {"Vzz_1e21_V_per_m2": -13.1, "asymmetry": 0.28, "Vzz_axis": "at 87° to its shortest bond (to C)", "isotope": "17O", "quadrupole_coupling_size_MHz": 8.12, "highest_NQR_line_MHz": 2.4}, "O2": {"Vzz_1e21_V_per_m2": 12.2, "asymmetry": 0.08, "Vzz_axis": "at 46° to the line to its nearest atom, an H", "isotope": "17O", "quadrupole_coupling_size_MHz": 7.58, "highest_NQR_line_MHz": 2.27}}}, "ground_state": {"method": "r²SCAN+rVV10", "program": "dft", "energy_above_hull_meV_per_atom": 93, "magnetic_order": "none"}, "notes_on_the_results": {"notes": ["By Löwdin's projections, O1's p orbital along the axis of Vzz holds 1.79 electrons, and the two across it 1.48 each on average; O2's p orbital along the axis of Vzz holds 1.37 electrons, and the two across it 1.71 each on average. These counts move charge from anions to cations, so they compare only between sites with like neighbours, and to about 0.03 electron. In our tests such counts followed large changes of a gradient, but not always those of about 10%.", "The remaining notes are on the crystal's structure and ground state.", "Its volume ends 9% smaller than in the measured structure from which it began. The calculation leaves out thermal and zero-point expansion."]}, "run_times": {"this_property": ["r²SCAN+rVV10 single point with electric field gradients (16 atoms, 256 k-points): 8 s on 16 vCPUs (Intel Xeon).", "r²SCAN+rVV10 single point (16 atoms, 256 k-points): 11 s on 16 vCPUs (Intel Xeon).", "Together these used 5.1 vCPU-minutes."]}}